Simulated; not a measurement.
{"formula": "Co5GaAl4", "space_group": "P4/mmm", "property": "phonon spectrum", "method": {"name": "harmonic phonons by finite displacements in r²SCAN", "program": "The DFT code for the forces and phonopy 4.13 for the interpolation, with our own scripts for the force constants and sums", "known_error": "In our tests on crystals that r²SCAN makes magnetic metals, the highest optical frequency at Γ, without any longitudinal shift, was typically 4% from the measured one and at worst 19% (12 crystals), but it gave a stable ferromagnet (hcp Co) a large imaginary mode in two programs."}, "notes": ["The force constants are from frozen waves at 18 distinct wavevectors, on a superlattice that is at least 11 Å across.", "The k-mesh stands for a supercell 43 Å across, and not the 48 or more that we aim at in a metal, to keep within our limits on one calculation's memory and time.", "Its magnetic state has less symmetry than its space group, as has any distortion that comes with it, which can split modes, and where it makes two kinds of one named point, the softer is listed.", "The electrons are smeared by 0.15 eV, which weakens any anomaly that comes from the Fermi surface.", "The sums over the modes are given whether or not the crystal survives to each temperature, and leave out anharmonicity, thermal expansion, the electrons' part and the spins' part.", "The k-points can move a metal's low modes far: in our tests a denser mesh raised one by half in one metal, and made a large imaginary one real in another.", "The spectrum is that of this magnetic state, and weak moments that the real metal lacks could hide an instability.", "An instability that the Fermi surface causes between the calculated wavevectors could be missed, as could a weak one to a uniform strain.", "The Debye temperature is that of a Debye spectrum with the same mean frequency, and can lie far from the usual one, which rests on the sound waves.", "The dispersion's lines are in the reciprocal axes of the conventional cell, and run from Γ up to the wave that doubles the primitive cell. A point with * is interpolated, which is least sure for the lowest branches, and can make a real mode imaginary. The moments make some equivalent directions unlike. Each line is only one of those, and its indices don't say which.", "The remaining notes are on the crystal's structure and ground state.", "r²SCAN can give a metal moments that are too large, or that the real one lacks, and can choose the wrong order."], "caution": "The crystal's structure or ground state is in some doubt; see the notes after the results.", "values": {"has_imaginary_modes": false, "highest_frequency_cm-1": 430, "optical_frequencies_at_gamma_cm-1": [104, 105, 111, 112, 150, 158, 190, 191, 192, 192, 232, 234, 246, 248, 273, 303, 307, 317, 321, 329, 332, 338, 341, 352, 383, 408, 430], "frequencies_at_zone_boundary_cm-1": {"Z": [53, 54, 57, 57, 79, 84, 150, 151, 157, 158, 207, 210, 212, 215, 227, 230, 261, 271, 304, 308, 316, 319, 330, 333, 338, 341, 355, 379, 411, 428], "X": [156, 157, 176, 188, 198, 199, 203, 207, 211, 213, 215, 216, 219, 232, 239, 254, 257, 279, 291, 292, 295, 299, 321, 346, 378, 380, 381, 384, 397, 398], "R": [156, 157, 176, 193, 196, 198, 206, 206, 207, 210, 211, 221, 229, 231, 239, 240, 268, 279, 291, 292, 295, 299, 316, 351, 376, 376, 384, 386, 394, 398], "M": [156, 167, 196, 197, 206, 208, 213, 230, 237, 238, 242, 244, 245, 246, 254, 260, 279, 281, 301, 324, 354, 357, 366, 376, 376, 382, 385, 387, 394, 401], "A": [156, 167, 190, 197, 204, 221, 225, 225, 225, 230, 238, 246, 247, 252, 257, 260, 278, 281, 300, 326, 353, 357, 365, 376, 377, 382, 385, 386, 394, 400]}, "dispersion_cm-1": {"(ζ, 0, 0)": {"ζ = 0": [0, 0, 0, 104, 105, 111, 112, 150, 159, 190, 191, 192, 193, 232, 234, 246, 248, 273, 303, 307, 317, 321, 329, 332, 338, 341, 352, 383, 408, 430], "ζ = 1/4": [117, 118, 123, 133, 154, 163, 163, 174, 177, 204, 208, 219, 221, 227, 228, 228, 256, 273, 298, 307, 316, 323, 333, 353, 354, 360, 367, 381, 386, 401], "ζ = 1/2": [156, 157, 176, 188, 198, 199, 203, 207, 211, 213, 215, 216, 219, 232, 239, 254, 257, 279, 291, 292, 295, 299, 321, 346, 378, 380, 381, 384, 397, 398]}, "(ζ, ζ, 0)": {"ζ = 0": [0, 0, 0, 104, 105, 111, 112, 150, 159, 190, 191, 192, 193, 232, 234, 246, 248, 273, 303, 307, 317, 321, 329, 332, 338, 341, 352, 383, 408, 430], "ζ = 1/4": [124, 155, 157, 166, 168, 181, 191, 198, 212, 213, 224, 228, 234, 247, 248, 254, 254, 261, 322, 337, 341, 346, 348, 354, 354, 357, 360, 368, 371, 390], "ζ = 1/2": [156, 167, 196, 197, 206, 208, 213, 230, 237, 238, 242, 244, 245, 246, 254, 260, 279, 281, 301, 324, 354, 357, 366, 376, 376, 382, 385, 387, 394, 401]}, "(0, 0, ζ)": {"ζ = 0": [0, 0, 0, 104, 105, 111, 112, 150, 159, 190, 191, 192, 193, 232, 234, 246, 248, 273, 303, 307, 317, 321, 329, 332, 338, 341, 352, 383, 408, 430], "ζ = 1/4*": [28, 28, 41, 82, 82, 119, 131, 132, 174, 175, 185, 204, 206, 230, 232, 232, 257, 272, 303, 308, 316, 320, 329, 333, 338, 341, 353, 381, 409, 429], "ζ = 1/2": [53, 54, 57, 57, 79, 84, 150, 151, 157, 158, 207, 210, 212, 215, 227, 230, 261, 271, 304, 308, 316, 319, 330, 333, 338, 341, 355, 379, 411, 428]}}, "density_of_states": {"bin_width_cm-1": 25, "percent_of_modes": [0, 0, 0, 1, 2, 4, 7, 9, 14, 16, 5, 3, 7, 10, 10, 10, 2, 0]}, "mean_frequency_cm-1": 265, "mean_frequency_by_element_cm-1": {"Co": 226, "Ga": 199, "Al": 331}, "debye_temperature_of_the_mean_frequency_K": 509, "widest_gap_cm-1": 0, "zero_point_energy_meV_per_atom": 49.3, "vibrational_free_energy_meV_per_atom": {"50 K": 49, "100 K": 48, "200 K": 39, "298 K": 20, "600 K": -76, "1000 K": -261}, "vibrational_entropy_J_per_K_mol_atoms": {"50 K": 0.6, "100 K": 4.1, "200 K": 13.9, "298 K": 21.9, "600 K": 38.1, "1000 K": 50.5}, "isochoric_heat_capacity_J_per_K_mol_atoms": {"50 K": 1.9, "100 K": 9.3, "200 K": 18.4, "298 K": 21.6, "600 K": 24.0, "1000 K": 24.6}, "isochoric_specific_heat_at_298_K_J_per_g_K": 0.458, "mean_on_site_force_constant_N_per_m": {"Co": 190, "Ga": 176, "Al": 181}, "rms_displacement_along_one_axis_at_298_K_Å": {"Co": 0.059, "Ga": 0.061, "Al": 0.062}, "rms_displacement_along_one_axis_at_0_K_Å": {"Co": 0.037, "Ga": 0.037, "Al": 0.045}, "rms_displacement_by_axis_at_298_K_Å": {"Co": {"c": 0.058, "perpendicular to c": 0.059}, "Ga": {"c": 0.06, "perpendicular to c": 0.061}, "Al": {"c": 0.061, "perpendicular to c": 0.062}}}, "structure": {"cell": {"a": 2.854, "c": 14.05}, "sites": [["Co", "1a", 0, 0, 0], ["Co", "2g", 0, 0, 0.1997], ["Co", "2g", 0, 0, 0.3998], ["Ga", "1d", 0.5, 0.5, 0.5], ["Al", "2h", 0.5, 0.5, 0.0998], ["Al", "2h", 0.5, 0.5, 0.299]], "relaxed_in": "r²SCAN", "starting_structure": "a calculated one from the Open Quantum Materials Database"}, "ground_state": {"method": "r²SCAN", "program": "dft", "energy_above_hull_meV_per_atom": 0, "magnetic_order": "antiferromagnetic"}, "notes_on_the_results": {"notes": ["The zone's boundary is listed only where a wave doubles the cell. The softest mode there has 57% of its kinetic energy on Co, 29% on Ga and 14% on Al, and moves the atoms mostly perpendicular to c.", "The spectrum has no gap wider than 6 cm⁻¹.", "The forces are those of its calculated antiferromagnetic order at 0 K.", "The remaining notes are on the crystal's structure and ground state.", "In its magnetic order, a distortion strains the crystal by up to 1.5%, which is averaged out in the structure that is given."]}, "run_times": {"this_property": ["r²SCAN single point, 104 runs (spin-polarised): from 19 s (20 atoms, 256 k-points) to 29 min (80 atoms, 64 k-points) on 16 vCPUs, summing to 12 h.", "phonopy, phonon spectrum and thermal properties from given force constants (10 atoms): 1 s on 4 vCPUs (Intel Xeon).", "phonopy, phonon density of states from given force constants (10 atoms): 1 s on 4 vCPUs (Intel Xeon).", "phonopy, phonon dispersion from given force constants (10 atoms): 1 s on 4 vCPUs (Intel Xeon).", "Together these used 187 vCPU-hours."]}}